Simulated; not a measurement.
{"formula": "Ba2La2O5", "space_group": "Pnma", "property": "relaxed structure and formation energy", "method": {"name": "r²SCAN", "program": "dft", "known_error": "On oxides and halides in our tests, it missed measured formation enthalpies by 0.07 eV per atom and volumes by 1% on average. Its competing phases and elements may have used one too. Put on one zero, their energies agreed within 0.13 meV per atom in nine of ten, but about one magnetic run in fifty ended in another state."}, "notes": ["A learned potential took the relaxation's first steps, and DFT finished it. No distortion of lower symmetry was looked for, except any that an order of spins or orbitals brings, so the crystal may be unstable against one.", "The hull is built from a list of measured and predicted phases of these elements, in the same method. Most of those were relaxed by a learned potential and then loosely by DFT, which in a few left the potential's cell as it was.", "A label such as La1 counts that element's sites, in the structure's order.", "The formation energy is relative to bcc Ba, double hcp La and O₂ molecules.", "The relaxed crystal is itself among the listed phases, one from the Materials Project.", "The gap in r²SCAN is typically 20 to 30% too narrow, by our tests."], "structure": {"cell": {"a": 6.579, "b": 17.229, "c": 6.58}, "sites": [["Ba", "8d", 0.0437, 0.1115, 0.4847], ["La", "4a", 0, 0, 0], ["La", "4c", 0.0596, 0.25, 0.9545], ["O", "4c", 0.4094, 0.25, 0.8643], ["O", "8d", 0.0501, 0.6396, 0.8991], ["O", "8d", 0.2044, 0.5255, 0.2956]], "relaxed_in": "r²SCAN", "before_relaxation": {"source": "a calculated one from the Alexandria database", "space_group": "Pnma", "cell": {"a": 6.609, "b": 17.419, "c": 6.638}, "sites": [["Ba", "8d", 0.0403, 0.1113, 0.4817], ["La", "4a", 0, 0, 0], ["La", "4c", 0.0544, 0.25, 0.9505], ["O", "4c", 0.4033, 0.25, 0.8654], ["O", "8d", 0.0487, 0.6396, 0.9049], ["O", "8d", 0.2039, 0.5229, 0.2955]]}}, "values": {"formation_energy_eV_per_atom": -3.212, "energy_above_hull_meV_per_atom": 70, "cohesive_energy_eV_per_atom": 6.12, "band_gap_eV": 2.94, "gap_is_direct": false, "least_direct_gap_eV": 2.95, "density_g_per_cm3": 5.63, "volume_Å3_per_atom": 20.72, "magnetic_order": "none", "dimensions_of_bonding": 3, "is_polar": false, "nearest_neighbours_Å": {"La–O": 2.25, "Ba–O": 2.64}, "neighbours": {"Ba": "6 O at 2.64 to 3.02 Å", "La1": "6 O (2 at 2.40, 2 at 2.41 and 2 at 2.52 Å) [LaO₆ octahedron, angles 85 to 95°]", "La2": "4 O (2 at 2.25, 1 at 2.32 and 1 at 2.38 Å) [LaO₄ tetrahedron, angles 101 to 115°]", "O1": "2 La at 2.32 and 2.38 Å (130° apart) and 2 Ba at 2.73 Å", "O2": "2 La at 2.25 and 2.52 Å and 2 Ba at 2.64 and 2.77 Å", "O3": "2 La at 2.40 and 2.41 Å and 3 Ba (1 at 2.64, 1 at 2.87 and 1 at 3.02 Å)"}, "shortest_distances_of_other_pairs_Å": {"Ba–La": 3.57, "Ba–Ba": 3.89}, "lowest_mixture_of_other_formulas": [{"formula": "BaLa2O4", "space_group": "Pnma", "share_of_atoms": 0.778, "formation_energy_eV_per_atom": -3.432, "structure_is_from": "the Materials Project"}, {"formula": "BaO", "space_group": "Fm-3m", "share_of_atoms": 0.222, "formation_energy_eV_per_atom": -2.759, "structure_is_from": "the Materials Project"}], "energy_above_that_mixture_meV_per_atom": 70}, "notes_on_the_results": {"notes": ["Through its 6 O, Ba shares a face with 1 La, edges with 1 Ba and 2 La, and corners with 7 Ba (Ba–O–Ba 113 to 154°) and 5 La. Through its 6 O, La1 shares faces with 2 Ba, edges with 4 Ba, and corners with 2 Ba and 6 La (La–O–La 131 to 151°). Through its 4 O, La2 shares corners with 8 Ba and 4 La (La–O–La 130 to 131°).", "Another structure of this formula, one built by analogy in space group Pbam, lies 12 meV per atom below the crystal. That structure has a formation energy of −3.225 eV per atom and 20.3 Å³ per atom, and is listed with 18 atoms in its primitive cell. On its own mesh of k-points, that structure's gap is 3.1 eV in r²SCAN.", "No moments survive from a start with parallel spins.", "The band gap is indirect, from the zone-boundary point k = (0.5, 0, 0.5) to Γ. The least direct gap lies at Γ. Here k is in the reciprocal axes of the conventional cell."]}, "run_times": {"relaxation_and_ground_state": ["The learned potential PET-MAD, first guess at the structure, which DFT may not use (36 atoms): 12 s on 4 vCPUs (AMD EPYC).", "r²SCAN single point (36 atoms, 18 k-points, spin-polarised): 12 s on 16 vCPUs (AMD EPYC).", "r²SCAN single point (36 atoms, 60 k-points): 52 s on 4 vCPUs (Intel Xeon 6975P-C).", "r²SCAN relaxation (36 atoms, 18 k-points, 7 steps): 35 s on 4 vCPUs (AMD EPYC 9R45).", "r²SCAN single point with band energies, 4 runs (36 atoms, 18 k-points): from 48 s (bands at 14 k-points) to 1.7 min (bands at 37 k-points) on 4 vCPUs (Intel Xeon Platinum 8488C), summing to 4.3 min.", "Together these used 27 vCPU-minutes."]}}